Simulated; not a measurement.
{"formula": "RbLuMnSe3", "space_group": "Cmcm", "property": "band gap", "method": {"name": "HSE06, without phonons or spin–orbit coupling", "program": "dft", "known_error": "In our tests on eight chalcogenides of divalent manganese, HSE06 missed the measured gap by 0.3 eV on average, and was about 1 eV too narrow in the one oxide."}, "notes": ["Whether the gap is direct is judged in the zone of the magnetic cell, which is twice as large as the crystal's primitive cell and folds its bands.", "Excitations within a partly filled d shell can absorb light far below this gap.", "The remaining notes are on the crystal's structure and ground state.", "r²SCAN+rVV10 can choose the wrong magnetic order, or give one to a crystal that really has none."], "structure": {"cell": {"a": 4.088, "b": 15.054, "c": 10.779}, "sites": [["Rb", "4c", 0, 0.2576, 0.25], ["Lu", "4a", 0, 0, 0], ["Mn", "4c", 0, 0.5396, 0.25], ["Se", "4c", 0, 0.9407, 0.25], ["Se", "8f", 0, 0.3765, 0.553]], "relaxed_in": "r²SCAN+rVV10", "starting_structure": "a calculated one, made by putting other elements into a structure from the Materials Project or the Crystallography Open Database and relaxing it with the learned potential PET-OMat"}, "values": {"band_gap_eV": 3.03, "gap_type": "indirect", "least_direct_gap_eV": 3.1}, "ground_state": {"method": "r²SCAN+rVV10", "program": "dft", "energy_above_hull_meV_per_atom": 0, "band_gap_eV": 2.16, "magnetic_order": "antiferromagnetic"}, "run_times": {"this_property": ["HSE06 single point with band energies (24 atoms, 12 k-points, bands at 10 k-points, spin-polarised): 4.3 min on 32 vCPUs (Intel Xeon)."]}}